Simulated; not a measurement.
{"formula": "CoAuTe2", "space_group": "R-3m", "property": "band gap", "method": {"name": "HSE06, without phonons or spin–orbit coupling", "program": "dft", "known_error": "In our tests HSE06 left no gap in two magnets that are measured to have one of about 1 eV or more."}, "notes": ["The calculation keeps the crystal's symmetry, so it could miss a gap that needs orbitals or charges to order, or atoms to pair."], "caution": "The crystal's structure or ground state is in some doubt; see the notes after the results.", "values": {"band_gap_eV": 0.0, "sizes_of_the_largest_moments_within_atomic_spheres_μB": {"Co": 0.2}}, "structure": {"cell": {"a": 3.817, "c": 23.306}, "sites": [["Co", "3a", 0, 0, 0], ["Au", "3b", 0, 0, 0.5], ["Te", "6c", 0, 0, 0.3886]], "relaxed_in": "r²SCAN", "starting_structure": "a calculated one from the Alexandria database"}, "ground_state": {"method": "r²SCAN", "program": "dft", "energy_above_hull_meV_per_atom": 69, "band_gap_eV": 0.0, "band_gap_with_spin_orbit_eV": 0.0, "magnetic_order": "ferromagnetic", "kind_of_order_is_decided_in_this_method": false}, "notes_on_the_results": {"notes": ["The valence and conduction bands overlap, by at least 0.42 eV.", "It isn't counted as a half-metal in HSE06: the spin of the negative moments has a gap of 0.27 eV, but the Fermi level lies at or beyond its lower edge.", "The remaining notes are on the crystal's structure and ground state.", "DFT often gives a metal weak moments that the real one lacks, so this one's may not be real."]}, "run_times": {"this_property": ["HSE06 single point with band energies, 2 runs (4 atoms, 196 k-points, bands at 7 k-points, spin-polarised): 43 to 54 s each on 16 vCPUs (AMD EPYC).", "PBEsol+U single point, 4 runs (4 atoms, 32 k-points, spin-polarised): 4 to 6 s each on 4 vCPUs (AMD EPYC), summing to 21 s.", "PBEsol+U search for the lowest filling of the orbitals (4 atoms, 32 k-points, spin-polarised, light settings): 12 s on 4 vCPUs (AMD EPYC).", "PBEsol+U single point, 2 runs (4 atoms, 32 k-points, spin-polarised): 6 to 7 s each on 4 vCPUs (AMD EPYC).", "Together these used 29 vCPU-minutes."]}}